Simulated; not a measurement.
{"formula": "Sr3Pt8Ag", "space_group": "R3m", "property": "electric field gradients and quadrupole couplings", "method": {"name": "r²SCAN", "program": "dft", "known_error": "These runs use's own PAW data, which differ from the ground state's."}, "notes": ["The gradients are for atoms at rest. Vzz is the tensor's principal value of largest size. A coupling is the size of eQVzz/h, for the isotope's tabulated quadrupole moment Q (Stone, IAEA, INDC(NDS)-0833, 2021). A site's number counts its element's sites in the structure's order.", "Spin–orbit coupling is left out, which can move the gradients at and beside Pt. In our tests it moved some heavy elements' by next to nothing, and Bi's in Bi₂Se₃ by over half."], "caution": "Some of these results are doubtful; see the notes after them.", "structure": {"cell": {"a": 5.458, "c": 26.777}, "sites": [["Sr", "3a", 0, 0, 0], ["Sr", "3a", 0, 0, 0.128], ["Sr", "3a", 0, 0, 0.5085], ["Pt", "3a", 0, 0, 0.3156], ["Pt", "3a", 0, 0, 0.8159], ["Pt", "9b", 0.1676, 0.8324, 0.3979], ["Pt", "9b", 0.1664, 0.8336, 0.9005], ["Ag", "3a", 0, 0, 0.6311]], "relaxed_in": "r²SCAN", "starting_structure": "a calculated one from the Alexandria database"}, "values": {"sites": {"Sr1": {"Vzz_1e21_V_per_m2": 2.89, "asymmetry": 0.0, "isotope": "87Sr", "quadrupole_coupling_size_MHz": 21.3, "highest_NQR_line_MHz": 3.55}, "Sr2": {"Vzz_1e21_V_per_m2": 0.35, "asymmetry": 0.0, "isotope": "87Sr", "quadrupole_coupling_size_MHz": 2.56, "highest_NQR_line_MHz": 0.426}, "Sr3": {"Vzz_1e21_V_per_m2": -1.32, "asymmetry": 0.0, "isotope": "87Sr", "quadrupole_coupling_size_MHz": 9.76, "highest_NQR_line_MHz": 1.63}, "Pt1": {"Vzz_1e21_V_per_m2": -18.3, "asymmetry": 0.0, "Vzz_axis": "along c"}, "Pt2": {"Vzz_1e21_V_per_m2": -30.2, "asymmetry": 0.0, "Vzz_axis": "along c"}, "Pt3": {"Vzz_1e21_V_per_m2": -25.4, "asymmetry": 0.41, "Vzz_axis": "at 35° to its shortest bond (to Pt)"}, "Pt4": {"Vzz_1e21_V_per_m2": -24.2, "asymmetry": 0.35, "Vzz_axis": "at 33° to its shortest bond (to Pt)"}, "Ag": {"Vzz_1e21_V_per_m2": -0.92, "asymmetry": 0.0}}}, "ground_state": {"method": "r²SCAN", "program": "dft", "energy_above_hull_meV_per_atom": 0, "magnetic_order": "none"}, "notes_on_the_results": {"notes": ["By Löwdin's projections in the DFT code, Pt2's d orbitals hold 9.04 electrons, and dxy + dx²−y² − (dxz + dyz)/2 − dz² is +0.17, with z along the axis of Vzz; Pt3's d orbitals hold 9.03 electrons, and dxy + dx²−y² − (dxz + dyz)/2 − dz² is +0.20, with z along the axis of Vzz; Pt4's d orbitals hold 9.02 electrons, and dxy + dx²−y² − (dxz + dyz)/2 − dz² is +0.19, with z along the axis of Vzz. These counts move charge from anions to cations, so they compare only between sites with like neighbours, and to about 0.03 electron. A positive imbalance makes Vzz more positive, but uneven p orbitals, which aren't counted, often outweigh it.", "The gradient at Pt1, Pt2, Pt3 and Pt4 is what is left of large parts that cancel.", "At Sr1, Sr2, Sr3 and Ag, a coarser mesh of k-points may change the gradient by up to a quarter, or by 0.04 × 10²¹ V/m² where it is small.", "We haven't compared a gradient at Pt1, Pt2, Pt3 and Pt4 with measurement, so the known error doesn't cover it."]}, "run_times": {"this_property": ["r²SCAN single point with electric field gradients (12 atoms, 864 k-points): 66 s on 4 vCPUs (Intel Xeon).", "r²SCAN single point with electric field gradients on a coarser k-mesh as a check (12 atoms, 500 k-points): 62 s on 4 vCPUs (Intel Xeon).", "r²SCAN single point (12 atoms, 500 k-points): 64 s on 4 vCPUs (AMD EPYC).", "Together these used 13 vCPU-minutes."]}}